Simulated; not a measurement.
{"formula": "Ge3N4", "space_group": "P6_3/m", "property": "relaxed structure and ground state", "method": {"name": "RPBE", "program": "dft", "in_general": "The crystal is relaxed with density functional theory in a plane-wave PAW code, using RPBE, a GGA functional, with spin. DFT starts from a learned potential's guess (PET-MAD or PET-OMat) where that lies near the starting structure, and from the starting structure too where the guess goes far. A few collinear magnetic orders are tried wherever a moment survives, and the relaxation keeps the starting symmetry unless such an order lowers it. All this is at 0 K, for perfectly ordered crystals, without zero-point energy, spin–orbit coupling, a Hubbard U or long-range dispersion forces."}, "structure": {"cell": {"a": 8.184, "c": 3.135}, "sites": [["Ge", "6h", 0.1718, 0.4061, 0.25], ["N", "2c", "1/3", "2/3", 0.25], ["N", "6h", 0.3304, 0.3019, 0.25]], "relaxed_in": "RPBE", "starting_structure": "a calculated one from the Materials Project", "before_relaxation": {"space_group": "P6_3/m", "cell": {"a": 8.051, "c": 3.084}, "sites": [["Ge", "6h", 0.1709, 0.4063, 0.25], ["N", "2c", "1/3", "2/3", 0.25], ["N", "6h", 0.3304, 0.3031, 0.25]]}}, "values": {"volume_Å3_per_atom": 12.99, "density_g_per_cm3": 5.0, "formation_energy_eV_per_atom": 0.15, "band_gap_eV": 1.66, "least_direct_gap_eV": 1.66, "magnetic_order": "none"}, "notes_on_the_results": {"notes": ["Relaxed Ge₃N₄: space group P6_3/m, 14 atoms in the primitive cell, 12.99 Å³ per atom, 5.00 g/cm³", "Neighbours: Ge has 4 N (1 at 1.86, 2 at 1.87 and 1 at 1.88 Å) [GeN₄ tetrahedron, angles 105 to 114°]. N1 has 3 Ge at 1.86 Å. N2 has 3 Ge (2 at 1.87 and 1 at 1.88 Å). The shortest Ge–Ge distance is 3.13 Å.", "Formation energy: 0.150 eV per atom, from Ge (space group Fd-3m) and N₂ molecules.", "Magnetism: no moments survive from a start with parallel spins.", "Band gap (RPBE): 1.66 eV, direct, at Γ."]}, "run_times": {"this_calculation": ["RPBE single point, 2 runs (14 atoms): 6 s (72 k-points, spin-polarised) and 6 s (300 k-points) on 4 vCPUs (AMD EPYC).", "RPBE relaxation (14 atoms, 72 k-points, 7 steps): 7 s on 4 vCPUs (AMD EPYC).", "RPBE single point with band energies, 2 runs (14 atoms, 72 k-points): 4 s (bands at 3 k-points) and 7 s (bands at 67 k-points) on 4 vCPUs (AMD EPYC).", "Together these used 2.0 vCPU-minutes."]}}